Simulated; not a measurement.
{"material": "amorphous Zn₄₂Sn₃₇In₂₁ oxide", "nominal_atomic_percent": {"In": 8.48, "O": 59.6, "Sn": 14.95, "Zn": 16.97}, "how_its_cells_were_made": "The learned potential PET-MAD-S 1.6 cooled 6 melts of about 100 atoms (starting temperature 3100 to 3700 K) at 77 to 610 K/ps, with its pressure corrected to DFT's, to 45% of their starting temperature, and then to 300 K in a few ps. VASP, in r²SCAN+rVV10 without spin, then relaxed each glass's atoms and volume at 0 K. Springs kept the hot anions from pairing. So fast a quench leaves more disorder than a real glass has, and the composition may really crystallise or unmix.", "cell": "Number 1 of 6. One cell's values scatter about the glass's.", "atoms_in_the_cell": {"In": 8, "O": 59, "Sn": 15, "Zn": 17}, "structure": {"method": "A learned potential's quench, last relaxed in r²SCAN+rVV10 by our DFT code.", "cubic_cell_side_angstrom": 10.681, "positions_angstrom": {"In": [[7.73, 1.3, 0.32], [3.47, 10.53, 6.07], [0.49, 1.09, 6.22], [7.51, 6.57, 7.37], [2.09, 9.69, 3.3], [7.08, 1.36, 5.36], [2.83, 7.92, 0.29], [5.28, 0.01, 2.68]], "O": [[6.46, 6.81, 0.23], [1.45, 0.98, 10.53], [9.46, 0.42, 10.21], [2.01, 3.62, 8.5], [3.48, 5.95, 10.36], [9.24, 8.69, 0.96], [10.16, 1.83, 7.88], [2.35, 1.07, 7.51], [4.94, 3.63, 9.04], [9.33, 5.82, 0.95], [5.39, 4.49, 0.93], [2.39, 2.78, 3.35], [4.15, 9.62, 4.2], [8.46, 7.69, 8.94], [9.83, 5.33, 3.89], [7.7, 10.63, 7.02], [7.35, 1.9, 9.01], [10.03, 3.75, 9.74], [9.24, 8.32, 4.01], [1.71, 5.37, 4.95], [2.27, 6.48, 7.64], [6.8, 10.14, 9.85], [0.5, 6.68, 9.55], [3.26, 0.16, 1.91], [1.64, 7.92, 4.2], [5.48, 6.57, 8.15], [5.06, 9.47, 7.13], [6.76, 10.31, 4.22], [1.56, 5.47, 1.95], [7.36, 8.09, 5.93], [5.12, 1.42, 6.67], [4.37, 1.05, 9.25], [3.05, 3.15, 0.71], [10.06, 4.5, 7.02], [4.43, 7.23, 5.62], [7.89, 2.89, 6.49], [1.88, 0.41, 4.86], [3.84, 8.75, 9.44], [0.54, 0.26, 2.35], [3.37, 3.67, 6.26], [0.16, 2.79, 2.03], [7.66, 5.45, 5.67], [1.25, 8.52, 1.47], [5.86, 1.5, 1.3], [2.38, 8.97, 7.07], [10.66, 2.73, 4.82], [7.62, 4.99, 8.91], [6.52, 9.08, 1.72], [10.38, 9.84, 7.23], [9.47, 0.35, 4.97], [7.89, 3.38, 1.09], [8.16, 2.73, 3.89], [5.46, 2.17, 3.94], [3.76, 7.16, 2.2], [10.1, 7.42, 6.5], [8.51, 0.58, 2.15], [6.78, 6.18, 3.0], [4.12, 4.96, 3.5], [1.13, 9.26, 9.55]], "Sn": [[8.72, 3.3, 8.26], [3.91, 3.23, 4.47], [9.06, 4.07, 5.28], [5.63, 5.35, 9.73], [3.93, 7.74, 7.59], [0.1, 10.0, 0.48], [3.7, 2.57, 7.9], [3.47, 4.98, 1.51], [9.79, 1.54, 3.32], [9.02, 9.21, 5.84], [3.14, 6.64, 4.25], [6.04, 0.31, 8.22], [7.54, 8.47, 10.57], [1.99, 1.74, 1.66], [0.74, 8.05, 7.93]], "Zn": [[9.13, 0.21, 8.36], [0.14, 6.86, 1.45], [4.79, 2.47, 0.03], [5.73, 8.85, 5.23], [6.69, 2.9, 2.54], [1.38, 4.68, 6.76], [0.72, 2.35, 9.33], [7.51, 5.31, 1.51], [9.77, 3.92, 0.96], [2.69, 10.49, 9.15], [0.87, 4.25, 3.45], [5.67, 7.38, 2.11], [9.37, 5.97, 9.67], [0.11, 6.82, 4.76], [8.01, 6.75, 4.27], [1.9, 5.36, 9.29], [8.21, 9.44, 2.79]]}}, "density": {"method": "The volume that VASP's r²SCAN+rVV10 gave after the learned potential's quench.", "known_error": "It was 4% from the measured density (root mean square) in 45 oxide glasses and dense films.", "g_per_cm3": 6.48}, "thermal_conductivity": {"method": "Calculated by the harmonic theory of Allen and Feldman, in r²SCAN+rVV10 without spin, by our plane-wave PAW DFT code. That relaxed the cell's atoms again at its volume, to 0.003 eV/Å, and found its force constants by perturbation theory, at 500 eV and Γ. They were interpolated to 4×4×4 wavevectors, with the long-ranged forces of the Born charges. A mode's diffusivity sums its couplings to the others by the heat flux, and we gave that sum's delta function a Gaussian's standard deviation of 1 meV, which is four spacings of the lower half of the modes. The modes have Bose–Einstein statistics, and the structure is frozen at every temperature. Anharmonicity, the long free paths of sound waves, any electrons' heat and a film's interfaces are left out.", "known_error": "It usually reads low, and it failed its check on films. For about 55 bulk oxide glasses at room temperature, it gave a median 0.8 of the measured value, and 0.65 to 1.1 for eight in ten. About a quarter of those were measured as diffusivities, which we multiplied by our own heat capacities. For 19 oxide and nitride films the median was 0.8 too, but that range was 0.5 to 1.6, and it predicted the changes between one laboratory's films no better than assuming none. In–Zn and In–Ga–Zn oxides read 0.45 to 0.75, and no oxide of Hf or Zr could be checked. Other temperatures are nearly unchecked, and the cold values can be much lower still, as Si₃N₄'s was at 100 K.", "at_300_k_w_per_m_k": 0.826, "along_x_y_and_z_at_300_k_w_per_m_k": [0.764, 0.851, 0.862], "by_temperature_w_per_m_k": {"100 K": 0.465, "150 K": 0.611, "200 K": 0.711, "250 K": 0.779, "300 K": 0.826, "400 K": 0.882, "500 K": 0.912, "600 K": 0.93}}, "dielectric_response": {"method": "Perturbation theory in r²SCAN+rVV10 by our DFT code, on a shifted 2×2×2 mesh, with the ions' part from the harmonic modes at Γ. One soft mode can dominate that part in a cell.", "known_error": "These weren't themselves checked against measurements. In 356 oxide cells both constants were a median 2% above those of a method in VASP, whose static constant erred by about 25% against measured oxides. That one was 1.6 to 1.8 times too high for five of nine films with much La or Zr, and only 0.4 to 0.6 of the four highest measured constants, those of Nb₂O₅, SrTa₂O₆, LaLuO₃ and a bismuth borate.", "electronic_dielectric_constant": 4.4, "static_dielectric_constant": 16.0, "mean_born_charges_e": {"In": 3.3, "O": -2.11, "Sn": 4.04, "Zn": 2.19}}, "notes_on_the_results": {"remarks": ["1 of the 6 melts showed Bragg peaks at first, and ended amorphous only when cooled again, faster."]}, "run_times": ["r²SCAN+rVV10 relaxation, perturbation theory with a field and Allen–Feldman sums in our DFT code (99 atoms): 609 s on 16 vCPUs (AMD EPYC)."]}